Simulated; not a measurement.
{"material": "amorphous Hf₆₅Al₂₇Si₈ oxide", "nominal_atomic_percent": {"Al": 9.42, "Hf": 22.69, "O": 65.1, "Si": 2.79}, "how_its_cells_were_made": "The learned potential PET-MAD-S 1.6 cooled 6 melts of about 102 atoms (starting temperature 4200 to 4500 K) at 93 to 98 K/ps, with its pressure corrected to DFT's, to 45% of their starting temperature, and then to 300 K in a few ps. VASP, in r²SCAN+rVV10 without spin, then relaxed each glass's atoms and volume at 0 K. Springs kept the hot anions from pairing. So fast a quench leaves more disorder than a real glass has, and the composition may really crystallise or unmix.", "cell": "Number 6 of 6. One cell's values scatter about the glass's.", "atoms_in_the_cell": {"Al": 10, "Hf": 23, "O": 67, "Si": 3}, "structure": {"method": "A learned potential's quench, last relaxed in r²SCAN+rVV10 by our DFT code.", "cubic_cell_side_angstrom": 10.718, "positions_angstrom": {"Al": [[8.88, 7.48, 9.28], [9.08, 7.89, 4.46], [1.15, 7.44, 9.95], [8.7, 2.05, 3.18], [8.58, 1.35, 9.67], [5.16, 9.04, 2.59], [0.42, 3.41, 2.94], [8.32, 7.68, 6.82], [2.75, 10.48, 8.83], [3.0, 6.65, 7.53]], "Hf": [[6.28, 5.88, 1.91], [10.38, 10.18, 6.99], [5.29, 3.72, 6.15], [6.95, 9.73, 0.08], [2.02, 8.66, 2.01], [3.53, 4.02, 3.33], [3.0, 1.73, 0.88], [0.01, 5.15, 7.76], [1.34, 6.54, 4.48], [5.84, 5.58, 8.71], [7.79, 1.25, 6.29], [5.61, 9.13, 7.63], [8.69, 4.79, 0.05], [3.39, 3.69, 8.92], [3.15, 9.29, 5.24], [0.92, 0.78, 4.39], [0.12, 10.39, 10.07], [5.63, 6.62, 4.96], [4.05, 7.61, 10.39], [6.24, 2.5, 0.37], [5.8, 1.09, 3.4], [9.59, 7.64, 1.52], [8.45, 4.81, 5.05]], "O": [[6.62, 4.51, 0.46], [2.36, 7.53, 6.16], [1.94, 3.21, 10.45], [6.74, 5.18, 3.85], [4.32, 2.72, 10.45], [3.79, 10.15, 7.24], [7.33, 8.08, 8.19], [4.7, 10.13, 3.92], [10.3, 4.2, 9.48], [1.39, 5.11, 6.06], [4.92, 2.75, 4.11], [1.11, 2.77, 4.96], [1.42, 3.43, 7.81], [4.17, 5.2, 4.86], [4.5, 4.93, 2.02], [8.9, 10.64, 10.69], [3.92, 8.93, 1.36], [5.36, 1.57, 6.41], [3.32, 2.93, 6.28], [1.83, 10.42, 2.95], [5.25, 9.44, 9.63], [5.85, 7.27, 0.47], [0.51, 7.47, 2.8], [0.42, 8.87, 0.63], [9.87, 0.86, 5.62], [1.08, 0.07, 8.24], [2.83, 7.89, 3.74], [6.91, 10.25, 6.67], [3.36, 1.49, 8.3], [8.27, 8.23, 0.07], [10.49, 1.71, 10.18], [9.5, 6.74, 7.68], [5.51, 3.62, 8.31], [1.56, 4.87, 3.39], [9.29, 8.83, 5.94], [7.82, 5.86, 9.36], [5.7, 7.49, 3.15], [10.21, 6.67, 10.34], [7.68, 1.04, 4.27], [7.69, 7.07, 5.3], [4.18, 5.44, 9.9], [8.44, 5.96, 1.71], [2.43, 8.72, 9.32], [1.05, 9.74, 5.51], [6.42, 10.08, 1.93], [6.28, 5.55, 6.66], [8.94, 0.89, 7.99], [7.27, 2.16, 2.12], [8.73, 8.6, 2.97], [9.54, 4.2, 6.56], [4.94, 8.26, 5.86], [10.04, 8.98, 8.79], [6.76, 0.9, 9.97], [10.4, 1.61, 2.94], [2.15, 2.62, 2.47], [3.79, 5.08, 7.42], [1.59, 6.32, 8.59], [2.87, 0.7, 5.4], [4.56, 7.33, 8.29], [7.27, 3.21, 5.82], [10.02, 6.39, 4.75], [2.2, 0.25, 10.58], [2.29, 7.08, 0.56], [4.79, 1.45, 1.71], [10.51, 3.78, 1.21], [9.34, 3.7, 3.66], [8.15, 2.93, 10.24]], "Si": [[1.77, 3.52, 6.23], [3.78, 1.21, 6.71], [0.33, 3.18, 10.5]]}}, "density": {"method": "The volume that VASP's r²SCAN+rVV10 gave after the learned potential's quench.", "known_error": "It was 4% from the measured density (root mean square) in 45 oxide glasses and dense films.", "g_per_cm3": 7.46}, "thermal_conductivity": {"method": "Calculated by the harmonic theory of Allen and Feldman, in r²SCAN+rVV10 without spin, by our plane-wave PAW DFT code. That relaxed the cell's atoms again at its volume, to 0.003 eV/Å, and found its force constants by perturbation theory, at 500 eV and Γ. They were interpolated to 4×4×4 wavevectors, with the long-ranged forces of the Born charges. A mode's diffusivity sums its couplings to the others by the heat flux, and we gave that sum's delta function a Gaussian's standard deviation of 1.2 meV, which is four spacings of the lower half of the modes. The modes have Bose–Einstein statistics, and the structure is frozen at every temperature. Anharmonicity, the long free paths of sound waves, any electrons' heat and a film's interfaces are left out.", "known_error": "It usually reads low, and it failed its check on films. For about 55 bulk oxide glasses at room temperature, it gave a median 0.8 of the measured value, and 0.65 to 1.1 for eight in ten. About a quarter of those were measured as diffusivities, which we multiplied by our own heat capacities. For 19 oxide and nitride films the median was 0.8 too, but that range was 0.5 to 1.6, and it predicted the changes between one laboratory's films no better than assuming none. In–Zn and In–Ga–Zn oxides read 0.45 to 0.75, and no oxide of Hf or Zr could be checked. Other temperatures are nearly unchecked, and the cold values can be much lower still, as Si₃N₄'s was at 100 K.", "at_300_k_w_per_m_k": 0.805, "along_x_y_and_z_at_300_k_w_per_m_k": [0.82, 0.772, 0.822], "by_temperature_w_per_m_k": {"100 K": 0.374, "150 K": 0.525, "200 K": 0.646, "250 K": 0.737, "300 K": 0.805, "400 K": 0.892, "500 K": 0.943, "600 K": 0.973}}, "dielectric_response": {"method": "Perturbation theory in r²SCAN+rVV10 by our DFT code, on a shifted 2×2×2 mesh, with the ions' part from the harmonic modes at Γ. One soft mode can dominate that part in a cell.", "known_error": "These weren't themselves checked against measurements. In 356 oxide cells both constants were a median 2% above those of a method in VASP, whose static constant erred by about 25% against measured oxides. That one was 1.6 to 1.8 times too high for five of nine films with much La or Zr, and only 0.4 to 0.6 of the four highest measured constants, those of Nb₂O₅, SrTa₂O₆, LaLuO₃ and a bismuth borate.", "electronic_dielectric_constant": 3.82, "static_dielectric_constant": 16.5, "mean_born_charges_e": {"Al": 3.02, "Hf": 4.84, "O": -2.27, "Si": 3.55}}, "run_times": ["r²SCAN+rVV10 relaxation, perturbation theory with a field and Allen–Feldman sums in our DFT code (103 atoms): 756 s on 16 vCPUs (AMD EPYC)."]}